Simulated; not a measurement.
{"formula": "Na2NpSnS4", "space_group": "P2/m", "property": "magnetic ordering temperature, exchange couplings and magnons", "method": {"name": "r²SCAN fit to collinear orders' energies, with a classical Monte Carlo", "program": "The DFT code and UppASD 6.0.2", "known_error": "Our tests had too few crystals with such spins to give its error."}, "notes": ["The couplings are from the energies of collinear orders, with the relaxed crystal held. 18 runs were made, in cells of up to 32 atoms. The k-meshes have 36 to 60 points.", "The Curie–Weiss temperature is much rougher than an ordering temperature, and can have the wrong sign where couplings compete.", "With the same couplings, quantum spins S would have mean-field and Curie–Weiss temperatures (S + 1)/S times as large as these classical ones.", "The remaining notes are on the crystal's structure and ground state.", "A partly filled 5f shell has several states in r²SCAN, and a calculation can end in one that is up to 0.1 eV per atom above the lowest, with another gap and another ranking of the magnetic orders.", "The ground state's moments on neptunium are the spins alone, without the orbital moments that spin–orbit coupling brings. The real moments on neptunium, and their order, may be quite different, or they may vanish.", "r²SCAN puts the filled 5f levels of neptunium too high and the empty ones too low, so the real gap may be much wider than r²SCAN's.", "r²SCAN can choose the wrong magnetic order, or give one to a crystal that really has none."], "caution": "Some of these results are doubtful; see the notes after them.", "values": {"neel_temperature_K": null}, "structure": {"cell": {"a": 6.904, "b": 4.053, "c": 7.175, "beta": 109.34}, "sites": [["Na", "1a", 0, 0, 0], ["Na", "1f", 0, 0.5, 0.5], ["Np", "1e", 0.5, 0.5, 0], ["Sn", "1g", 0.5, 0, 0.5], ["S", "2m", 0.272, 0, 0.7682], ["S", "2n", 0.2717, 0.5, 0.2354]], "relaxed_in": "r²SCAN", "starting_structure": "a calculated one from the Alexandria database"}, "ground_state": {"method": "r²SCAN", "program": "dft", "energy_above_hull_meV_per_atom": 37, "magnetic_order": "antiferromagnetic"}, "notes_on_the_results": {"notes": ["Because of the f moments of Np, none of the figures below is given as a value.", "They are fitted to E = −Σ J e·e over pairs of unit vectors, so a positive J favours parallel spins. There are 6 couplings, out to 8.1 Å, which take in those of longer bonds. Of the couplings, 4 are too small to tell from none, and taken as none. The fit misses the energies by 0.37 meV per spin, where those energies span 13 meV per spin. So large a misfit could hide weak couplings that matter, so the results are rough. The spins are Np 3.0 μB, by the orders' net moments. Spin–orbit coupling is left out, and the functional describes the f moments of Np badly, so what follows may be far from the truth.", "The chief couplings in meV, each with the first atom's number of such neighbours and how their spins lie: Np–Np +5.10 (2 at 4.05 Å, parallel), −1.24 (2 at 7.18 Å, opposed).", "All of one atom's couplings add up to: Np +12.7 meV. In such a sum each counts as positive where it favours this order. In the model, parallel spins lie 2.5 meV per spin above this order, with the structure held.", "In the model this order is stable against every small turn, so no spiral, canting or other order lies lower.", "In a classical Monte Carlo (UppASD) it orders at 17 K, against 49 K in mean field. In one direction its order has next to no stiffness, since its layers or chains are hardly coupled or since couplings cancel, and a lone layer or chain of such spins never quite orders. So the Monte Carlo's figure is only an estimate: the temperature at which the order spreads across the finite sample that was simulated, or across one of its layers. Whether and where the real crystal orders would depend on its anisotropy and on quantum fluctuations, which are left out. The Curie–Weiss temperature is +30 K for these classical spins.", "Magnons, by UppASD's linear spin-wave theory without anisotropy: their band is 15 meV wide, and long waves travel at 2.1 km/s in the fastest direction. The long waves' speed in the slowest direction couldn't be settled."]}, "run_times": {"this_property": ["r²SCAN single point, 18 runs (spin-polarised): from 16 s (16 atoms, 48 k-points) to 2.6 min (32 atoms, 36 k-points) on 16 vCPUs (Intel Xeon), summing to 15 min.", "UppASD, classical Heisenberg Monte Carlo temperature scan with the model's ground state and spin waves (2 spins and 4 couplings per cell, supercells of some thousands of spins): 14 s on 16 vCPUs (AMD EPYC).", "Together these used 4.1 vCPU-hours."]}}